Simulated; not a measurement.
{"formula": "CaLaPdAg", "space_group": "F-43m", "property": "plasma frequency and Fermi velocity", "method": {"name": "r²SCAN", "program": "The DFT code and BoltzTraP2 26.3.1", "known_error": "In our tests on 28 metals, its plasma frequencies missed the measured ones by 13% in the median and were mostly too high, most of all in the magnets Fe and FeSn, at 1.7 and 2.6 times the measured."}, "notes": ["BoltzTraP2 interpolated the bands from 195 irreducible k-points. The sums over the Fermi surface are at 300 K, without spin–orbit coupling. The plasma frequency is Drude's, unscreened. All electrons are taken to have one mean free path λ, which isn't calculated. Correlations that make electrons heavier are left out."], "values": {"plasma_frequency_eV": 4.58, "rms_fermi_velocity_1e5_m_per_s": 5.52, "resistivity_times_mean_free_path_1e-16_ohm_m2": 13.2}, "structure": {"cell": {"a": 7.339}, "sites": [["Ca", "4a", 0, 0, 0], ["La", "4b", 0.5, 0.5, 0.5], ["Pd", "4c", 0.25, 0.25, 0.25], ["Ag", "4d", 0.75, 0.75, 0.75]], "relaxed_in": "r²SCAN", "starting_structure": "a calculated one from the Alexandria database"}, "ground_state": {"method": "r²SCAN", "program": "dft", "energy_above_hull_meV_per_atom": 66, "magnetic_order": "none"}, "notes_on_the_results": {"notes": ["On their own k-mesh, these sums have 0.65 states per eV and atom at the Fermi level."]}, "run_times": {"this_property": ["r²SCAN single point with band energies, 5 runs (4 atoms, 432 k-points): from 9 s (bands at 35 k-points) to 31 s (bands at 320 k-points) on 4 vCPUs (AMD EPYC), summing to 96 s.", "BoltzTraP2, band interpolation and Boltzmann transport, 3 runs (4 atoms, 3 bands): from 6 s (35 irreducible k-points) to 7 s (195 irreducible k-points) on 4 vCPUs (Intel Xeon), summing to 19 s.", "Together these used 7.7 vCPU-minutes."]}}